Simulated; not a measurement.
{"property": "adsorption energy", "adsorbate": "BCl3", "adsorbate_name": "boron trichloride", "adsorbate_formula": "BCl3", "surface": "a free monolayer of WSe₂", "series": ["Adsorption of chlorinating gases on a free monolayer of WSe₂, changing the gas", "Adsorption of BCl3 on layered materials, changing the material"], "definition": "The energy of the slab with one adsorbate, less those of the relaxed clean slab and the free adsorbate, so that a negative one means binding. It has no zero-point, thermal or spin–orbit term.", "method": "Plane-wave PAW DFT, with a dipole correction and Gaussian smearing of 0.01 eV, extrapolated to none. r²SCAN+rVV10 relaxed the slabs at a cutoff of 570 eV with a shifted 2×2 mesh. rev-vdW-DF2, RPBE-D3, HSE06-D3 and ωB97M-V are self-consistent single points on those structures, at 510 eV (570 for ωB97M-V). D3 is the dftd3 library's, with zero damping for RPBE and Becke–Johnson damping for HSE06. The free adsorbate is in a box, at Γ. The DFT code's cutoffs are the middle of a smooth edge, and its single points have its search for lower electronic states. The slab's runs have no spin, and that with the adsorbate was tested for a magnetic state.", "slab": "The sheet has the bulk crystal's lattice, and one atom is held so that it can't drift. Its cell has 32 Se and 16 W, and one adsorbate on one side, which is 0.66 per nm².", "search": "The learned potential PET-MAD with D3 and another learned potential proposed poses from 208 starts and 48 further moves. DFT took a few steps in 10 trials, and went on to relax 4. The search was for the whole molecule, and didn't look for its reactions, whose products may lie much lower. Starts were put in contact, so a barrier may lie between the gas and a structure here.", "known_errors": "Against 9 measured energies of hydrocarbons, N₂ and CO on graphite or graphene, r²SCAN+rVV10 passed our check. It missed them by 0.01 eV on average (3% of their mean), and changes between like cases by 0.02 eV (7%). The other methods' errors in the energies were 6% in rev-vdW-DF2 and 6% in RPBE-D3. None of those adsorbates had B or Cl, so this case counts as unchecked. In 76 adsorptions of molecules on silicon and, less often, its oxide and nitride, mostly weak ones, the mean differences from our values corrected to CCSD(T) were 8% (0.05 eV) for r²SCAN+rVV10, 10% for rev-vdW-DF2, 12% for ωB97M-V, 15% for RPBE-D3 and 17% for HSE06-D3. In 70 random cases, two searches that were at least as thorough as this one differed by over 0.05 eV in five (by up to 1.2 eV, or about 50%), and in a sixth only one of them found a minimum with the molecule whole. So a lower structure is missed in a few per cent or more. In 25 cases, 1.3 to 2 times the area moved the energy by 0.02 eV on average (1%), and 0.19 at most. In 27 cases on nine crystalline faces, a slab half as thick again moved it by 0.01 eV on average (1%) and 0.08 at most, but on rutile TiO₂(110) the thickness moved it by up to 0.3 eV (12%).", "adsorption_energy_eV": {"r²SCAN+rVV10": -0.36, "rev-vdW-DF2": -0.34, "RPBE-D3": -0.41, "HSE06-D3": -0.59, "ωB97M-V": -0.45}, "agreement": "The 5 functionals agree on the sign. They span 0.25 eV, or 69% of r²SCAN+rVV10's value.", "in_r²SCAN+rVV10": {"geometry": {"about": "A bond here is a distance within 0.4 Å of the sum of two covalent radii, or 0.3 Å with H.", "binding": "No atom of it is within bonding distance of the surface, and it has no ordinary hydrogen bond.", "pair_that_comes_nearest_to_a_bond_ang": {"adsorbate B to surface Se": 3.37}, "height_of_its_lowest_B_over_the_outermost_Se_ang": 3.36, "its_most_changed_bonds_free_and_adsorbed_ang": {"B–Cl": [[1.739, 1.741], [1.739, 1.741], [1.739, 1.741]]}, "largest_move_in_the_slab_but_for_H_ang": {"Se": 0.01}, "shortest_distance_to_its_periodic_images_ang": 10.18}, "parts_of_the_energy_eV": {"straining_the_slab": 0.0, "straining_the_adsorbate": 0.0, "joining_the_two_in_those_shapes": -0.36}, "rVV10's_term_within_the_whole_eV": -0.27, "bader_charges_e": {"net_on_the_adsorbate's_atoms": -0.02}, "dipole_of_the_free_adsorbate_debye": 0.0, "shift_of_the_vacuum_level_on_adsorption_eV": 0.0, "vibrations": {"about": "Harmonic and unscaled. The slab is fixed. Modes against the surface are rough, and those under 100 cm⁻¹ aren't listed.", "free_per_cm": [956, 953, 471, 455, 254, 254], "adsorbed_per_cm": [941, 941, 467, 425, 253, 253], "change_of_zero_point_energy_on_adsorption_eV": 0.01}, "structure": {"about": "In Å, from the slab's nearest atom, with z along the outward normal.", "cell_ang": [[13.2, 0.0, 0.0], [-6.6, 11.431, 0.0], [0.0, 0.0, 24.0]], "adsorbate": ["B 0.01 0.01 3.37", "Cl -1.50 0.87 3.39", "Cl 0.02 -1.73 3.39", "Cl 1.52 0.89 3.39"], "nearest_atoms_of_the_slab": ["Se 0.00 0.00 0.00", "Se 1.65 2.86 0.01", "Se 1.65 -2.86 0.01", "Se 3.30 0.00 0.01", "Se -1.65 2.86 0.01", "Se -3.30 0.00 0.01", "Se -1.65 -2.86 0.01", "W 1.65 0.95 -1.66", "W 0.00 -1.91 -1.66", "W -1.65 0.95 -1.66"]}}, "orbital_levels_from_the_vacuum_eV": {"about": "A thin slab's edges differ from a thick crystal's, and may be those of either face. An empty level within 1.2 eV of the vacuum is left out.", "r²SCAN+rVV10": {"clean_slab_over_the_whole_zone": {"highest_filled": -5.35, "lowest_empty": -3.65}, "free_adsorbate": {"highest_filled": -8.0, "lowest_empty": -2.4}, "clean_slab_on_the_mesh": {"highest_filled": -5.4, "lowest_empty": -3.58}, "with_the_adsorbate_on_the_mesh": {"highest_filled": -5.4, "lowest_empty": -3.57, "shares_of_those_on_the_adsorbate": [0.0, 0.0]}}, "HSE06": {"clean_slab_over_the_whole_zone": {"highest_filled": -5.48, "lowest_empty": -3.44}, "free_adsorbate": {"highest_filled": -8.71, "lowest_empty": -2.19}, "clean_slab_on_the_mesh": {"highest_filled": -5.54, "lowest_empty": -3.36}, "with_the_adsorbate_on_the_mesh": {"highest_filled": -5.54, "lowest_empty": -3.37, "shares_of_those_on_the_adsorbate": [0.0, 0.0]}}}, "runs_below": "They are those on the slab with its adsorbate, and any that ran out of memory. The references' had like inputs, and are left out with their warnings. The first steps were stopped after six on purpose, which the DFT code can call a failure.", "run_times": ["relaxations with a learned potential, and not DFT (52 atoms): 13 s on one shared H100.", "search for poses with the learned potential PET-MAD-S 1.6.0 and D3 (52 atoms): 352 s on 16 vCPUs (AMD EPYC).", "r²SCAN+rVV10 first steps from several poses in the DFT code, 3 runs (52 atoms): 554 to 901 s each on 8 vCPUs (AMD EPYC).", "r²SCAN+rVV10 relaxation, 2 runs (52 atoms): 86 to 140 s each on 8 vCPUs (AMD EPYC).", "r²SCAN+rVV10 forces at displaced structures, for vibrations, in the DFT code (52 atoms): 2,154 s on 8 vCPUs (AMD EPYC).", "r²SCAN+rVV10 single point, 2 runs (52 atoms): 524 to 559 s each on 16 vCPUs (AMD EPYC).", "rev-vdW-DF2 and RPBE single points (52 atoms): 92 s on 8 vCPUs (AMD EPYC).", "HSE06 single point (52 atoms): 30 s on one H200.", "ωB97M-V single point (52 atoms): 55 s on one H200."]}